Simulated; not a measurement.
{"property": "hyperfine couplings of a paramagnetic defect, as ESR and ENDOR would see them", "host": "wurtzite AlN", "formula": "AlN", "defect": "Ge on a site of Al next to a vacancy of N", "symbol": "Ge_Al–v_N", "charge": -1, "spin_S": "1/2", "method": "Every coupling is calculated by DFT, and not measured, in the plane-wave PAW program VASP 6.6.1 (a patched build), with the tensors as in Szász, Hornos, Marsman and Gali (Phys. Rev. B 88, 075202). Each is under its method's name: the screened hybrid HSE06; DD-PBE0, an unscreened hybrid with a share of 1/ε∞ = 0.236 of exact exchange (with ε∞ from r²SCAN in our DFT code); the meta-GGA r²SCAN; or the GGA PBEsol. With less exact exchange a trapped carrier tends to spread further. The cell has 160 sites, on r²SCAN's lattice from our DFT code, with the Γ point alone, a cutoff of 400 eV and the PAW files Al_GW, Ge_d_GW and N. The starting structure and the spin came from an earlier search over sites, shapes and spins, in r²SCAN and HSE06 in our DFT code. HSE06 relaxed it at that spin, aiming at forces under 0.05 eV/Å. Each method was then made self-consistent at that one structure and spin, from HSE06's orbitals. To show the one k-point's error, which is probably smaller in the hybrids, PBEsol was also run on a 2×2×2 Monkhorst–Pack mesh. The contact term includes VASP's perturbative term for the core's polarisation at N, which VASP finds with a GGA's potential in every method. It leaves out the frozen core's polarisation at Al and Ge. The calculation is scalar-relativistic, with no spin–orbit coupling, and so has no g shift and no orbital term. It has no vibrations either. Nuclear spins, moments and abundances are from EasySpin's table, after Stone (IAEA INDC(NDS)-0658 and 0650).", "lab_check": "For nuclei other than transition-metal guests' own, the method passed its check against 73 measured couplings of 45 centres: HSE06's median error in a coupling's size was 7%, with 65 within 30%. DD-PBE0's was 7%, r²SCAN's 10% and PBEsol's 19%. HSE06's median error in 16 measured quadrupole couplings' sizes was 8%, and 58 of 71 centres had the point group of their source's model. Signs weren't checked, and many of the measured values were read from abstracts or from others' tables. Another 8 measured centres have no finished calculation.", "known_error": "In tests in HSE06 on a few centres, the largest coupling of the atom with the most spin changed by up to 7% in a cell twice as large (5 centres, in SiC, AlN, Si₃N₄ and HfO₂), by up to 3% with a higher cutoff and finer grids (9 centres), and by under 1% when relaxed further (10). In the first two of those tests, weaker couplings changed by up to 11% and 6%. All of those were at the Γ point. For five more centres in smaller cells of InGaZnO₄, In₂O₃ and ZnO, three of them at a mean-value point, the higher cutoff and finer grids changed none by over 4%. In narrower gaps the spin reaches further, and the errors are larger: for Se⁺ in Si, in PBEsol, 512 sites on a mesh changed the nearest Si's coupling by about 20%, and a weaker one by over a factor of two. Each PAW file was tested on a few small radicals or free ions, against all-electron X2C in PySCF in the same functional, with the coupling's operator by our own code. Each isotope below has VASP's error in a for the worst test with s-like spin, and for the worst with pure p or d spin, whose a comes from polarisation alone, where there was such a test. Those errors are percentages of the all-electron HSE06 value, and a positive one lies on the side away from zero. With p or d spin, much of r²SCAN's and PBEsol's difference from HSE06 in a is this error in the core's treatment, so b and the atoms' spins compare the functionals more fairly. The field gradients weren't tested in that way. Quadrupole couplings of B, Zn, Ga, Ge and In may be somewhat off. Searching 61 defects again, with three times the random moves, found a lower state at 7 of their 183 stable charges (4%).", "definitions": "Couplings are for H = S·A·I, with the state's whole spin S, and include the sign of the isotope's magnetic moment. The isotropic part a is the contact term. The axial part b is half of the dipolar principal value of largest size, so an axial tensor has a + 2b along its axis and a − b across it. At g = 2, 28.0 MHz splits a line by 1 mT. Vzz is the electric field gradient's principal value of largest size, and η is |Vxx − Vyy|/|Vzz|. In the methods other than HSE06, b and Vzz are from the principal values whose axes lie nearest to HSE06's. An atom's spin is the net spin, in electrons, of all the space that is nearer to it than to any other atom, so a vacancy's is shared among its neighbours. The parts by angular momentum are those within its PAW sphere, which misses much of a diffuse orbital and can take in some of a neighbour's. Places are in Å from the defect's middle. They and the axes are in the Cartesian frame of the primitive cell below. A small v is a vacancy.", "notes": ["In the search this charge was never the lowest, at any Fermi level in the gap, so it would be seen only out of equilibrium, as after light or irradiation.", "The quadrupole coupling of Al may be somewhat too small, through its PAW file."], "structure_in_HSE06": {"in_words": "One Ge lies on a 4-fold site of Al, with 3 N at 1.98 to 2.01 Å. A 4-fold site of N is empty, 1.75 Å from the Ge.", "atoms_as_element_x_y_z_spin": ["Ge 0.00 0.01 -0.88 0.09", "Al 0.00 1.55 1.54 0.18", "Al 1.51 -0.77 1.55 0.18", "Al -1.52 -0.78 1.55 0.18", "N 0.00 1.81 -1.70 0.00", "N 1.57 -0.92 -1.71 0.02", "N -1.58 -0.91 -1.70 0.02"]}, "spin_on_all_atoms_by_element": {"HSE06": {"Al": 0.6, "Ge": 0.1, "N": 0.3}, "DD-PBE0": {"Al": 0.6, "Ge": 0.09, "N": 0.3}, "r²SCAN": {"Al": 0.6, "Ge": 0.09, "N": 0.31}, "PBEsol": {"Al": 0.59, "Ge": 0.1, "N": 0.32}, "PBEsol on the mesh": {"Al": 0.6, "Ge": 0.09, "N": 0.31}}, "isotopes": {"⁷³Ge": {"I": "9/2", "γ/2π_MHz/T": -1.49, "Q_barn": -0.19, "natural_abundance_percent": 7.73, "tests_on_radicals": {"with s-like spin": {"all_electron_a_in_HSE06_MHz": -209, "VASP's_error_percent": {"HSE06": -3, "r²SCAN": -4, "PBEsol": 0}}, "with pure p spin": {"all_electron_a_in_HSE06_MHz": -60.2, "VASP's_error_percent": {"HSE06": -12, "r²SCAN": -18, "PBEsol": 1}}, "VASP's_error_in_b_in_HSE06_percent": -1}}, "²⁷Al": {"I": "5/2", "γ/2π_MHz/T": 11.103, "Q_barn": 0.1466, "natural_abundance_percent": 100.0, "tests_on_radicals": {"with s-like spin": {"all_electron_a_in_HSE06_MHz": 640, "VASP's_error_percent": {"HSE06": -1, "r²SCAN": -5, "PBEsol": 0}}, "with pure p spin": {"all_electron_a_in_HSE06_MHz": -118, "VASP's_error_percent": {"HSE06": 4, "r²SCAN": 11, "PBEsol": -4}}, "VASP's_error_in_b_in_HSE06_percent": 0}}, "¹⁴N": {"I": "1", "γ/2π_MHz/T": 3.078, "Q_barn": 0.02044, "natural_abundance_percent": 99.632, "tests_on_radicals": {"with s-like spin": {"all_electron_a_in_HSE06_MHz": 127, "VASP's_error_percent": {"HSE06": 2, "r²SCAN": 13, "PBEsol": 5}}, "with pure p spin": {"all_electron_a_in_HSE06_MHz": 26.2, "VASP's_error_percent": {"HSE06": 6, "r²SCAN": 67, "PBEsol": 22}}, "VASP's_error_in_b_in_HSE06_percent": 3}}}, "about_the_shells": "No symmetry was imposed on the runs. The approximate point group has those of the crystal's operations that keep the nearby atoms within 0.07 Å (0.2 Å in a flexible network, if its bonds match), and the main spins and their couplings within 15%, in HSE06 or on a mesh if one was run. Spins and tensors are averaged over it, since the supercell and its k-point often have less symmetry than the defect. Where they split like nuclei by more than that, the group found is too low. A shell is the nuclei of one element that lie about as far from the defect's middle and whose principal values match within about 5% of the largest, by symmetry or by chance. Its values are their mean, and its place, neighbours and axis are those of one of them. Only the defect's own atoms, those with the most spin and the most strongly coupled are given, and none that lies nearly as close to the defect's image in the next cell. The values are for one frozen structure, whose spin can be gathered on fewer atoms than ESR finds. A real centre that hops or tunnels between like distortions shows their average, and one on another of the host's sites may differ.", "approximate_point_group": "Cs", "shells": [{"nucleus": "⁷³Ge", "count": 1, "role": "the defect's own", "place_Å": "0.00 0.01 -0.88", "from_the_nearest_atom_with_the_most_spin_Å": 2.86, "neighbours": "3 N at 1.98 to 2.01 Å", "spin_on_each_atom": {"HSE06": 0.095, "DD-PBE0": 0.094, "r²SCAN": 0.091, "PBEsol": 0.097, "PBEsol on the mesh": 0.095}, "spin_in_its_sphere_in_HSE06": {"s": -0.007, "p": 0.02, "d": 0.011}, "isotropic_a_MHz": {"HSE06": 29.4, "DD-PBE0": 30.2, "r²SCAN": 31.5, "PBEsol": 27.3, "PBEsol on the mesh": 27.1}, "axial_b_MHz": {"HSE06": -2.8, "DD-PBE0": -2.79, "r²SCAN": -2.99, "PBEsol": -3.03, "PBEsol on the mesh": -2.89}, "principal_values_in_HSE06_MHz": [32.9, 31.5, 23.8], "axis_of_b_in_HSE06": "1.00 0.00 0.00", "quadrupole_coupling_eQVzz/h_MHz": {"HSE06": 55.0, "DD-PBE0": 54.8, "r²SCAN": 50.8, "PBEsol": 44.9, "PBEsol on the mesh": 46.1}, "η_in_HSE06": 0.23}, {"nucleus": "²⁷Al", "count": 2, "place_Å": "1.51 -0.77 1.55", "from_the_nearest_atom_with_the_most_spin_Å": 2.77, "neighbours": "3 N at 1.92 to 1.96 Å", "spin_on_each_atom": {"HSE06": 0.177, "DD-PBE0": 0.177, "r²SCAN": 0.171, "PBEsol": 0.171, "PBEsol on the mesh": 0.171}, "spin_in_its_sphere_in_HSE06": {"s": 0.034, "p": 0.04, "d": 0.005}, "isotropic_a_MHz": {"HSE06": 312, "DD-PBE0": 312, "r²SCAN": 298, "PBEsol": 295, "PBEsol on the mesh": 305}, "axial_b_MHz": {"HSE06": 18.0, "DD-PBE0": 17.9, "r²SCAN": 18.5, "PBEsol": 16.0, "PBEsol on the mesh": 15.8}, "principal_values_in_HSE06_MHz": [348, 298, 290], "axis_of_b_in_HSE06": "-0.53 0.78 -0.33", "quadrupole_coupling_eQVzz/h_MHz": {"HSE06": 5.75, "DD-PBE0": 5.74, "r²SCAN": 5.64, "PBEsol": 5.31, "PBEsol on the mesh": 5.31}, "η_in_HSE06": 0.59}, {"nucleus": "²⁷Al", "count": 1, "role": "the one with the most spin in HSE06", "place_Å": "0.00 1.55 1.54", "neighbours": "3 N at 1.94 to 1.98 Å", "spin_on_each_atom": {"HSE06": 0.182, "DD-PBE0": 0.182, "r²SCAN": 0.201, "PBEsol": 0.16, "PBEsol on the mesh": 0.157}, "spin_in_its_sphere_in_HSE06": {"s": 0.005, "p": 0.029, "d": 0.019}, "isotropic_a_MHz": {"HSE06": 39.6, "DD-PBE0": 39.0, "r²SCAN": 79.8, "PBEsol": 23.2, "PBEsol on the mesh": 23.3}, "axial_b_MHz": {"HSE06": 8.52, "DD-PBE0": 8.53, "r²SCAN": 8.25, "PBEsol": 8.55, "PBEsol on the mesh": 8.3}, "principal_values_in_HSE06_MHz": [56.7, 36.8, 25.5], "axis_of_b_in_HSE06": "1.00 0.00 0.00", "quadrupole_coupling_eQVzz/h_MHz": {"HSE06": 5.41, "DD-PBE0": 5.4, "r²SCAN": 5.33, "PBEsol": 5.05, "PBEsol on the mesh": 4.98}, "η_in_HSE06": 0.78}, {"nucleus": "¹⁴N", "count": 2, "place_Å": "3.14 -0.02 0.87", "from_the_nearest_atom_with_the_most_spin_Å": 3.57, "neighbours": "4 Al at 1.86 to 1.92 Å", "spin_on_each_atom": {"HSE06": 0.06, "DD-PBE0": 0.06, "r²SCAN": 0.062, "PBEsol": 0.059, "PBEsol on the mesh": 0.055}, "spin_in_its_sphere_in_HSE06": {"s": 0.008, "p": 0.035}, "isotropic_a_MHz": {"HSE06": 24.1, "DD-PBE0": 24.1, "r²SCAN": 26.2, "PBEsol": 21.8, "PBEsol on the mesh": 25.4}, "core's_part_of_a_in_HSE06_MHz": -2.34, "axial_b_MHz": {"HSE06": 2.78, "DD-PBE0": 2.79, "r²SCAN": 2.89, "PBEsol": 2.73, "PBEsol on the mesh": 2.26}, "principal_values_in_HSE06_MHz": [29.7, 21.4, 21.3], "axis_of_b_in_HSE06": "0.99 -0.12 -0.07", "quadrupole_coupling_eQVzz/h_MHz": {"HSE06": 0.25, "DD-PBE0": 0.25, "r²SCAN": 0.25, "PBEsol": 0.24, "PBEsol on the mesh": 0.22}, "η_in_HSE06": 0.71}, {"nucleus": "¹⁴N", "count": 2, "place_Å": "1.52 2.64 0.88", "from_the_nearest_atom_with_the_most_spin_Å": 1.98, "neighbours": "4 Al at 1.89 to 1.98 Å", "spin_on_each_atom": {"HSE06": 0.034, "DD-PBE0": 0.034, "r²SCAN": 0.036, "PBEsol": 0.032, "PBEsol on the mesh": 0.032}, "spin_in_its_sphere_in_HSE06": {"s": 0.006, "p": 0.016}, "isotropic_a_MHz": {"HSE06": 18.0, "DD-PBE0": 18.0, "r²SCAN": 19.5, "PBEsol": 17.2, "PBEsol on the mesh": 17.3}, "core's_part_of_a_in_HSE06_MHz": -0.86, "axial_b_MHz": {"HSE06": 1.29, "DD-PBE0": 1.29, "r²SCAN": 1.41, "PBEsol": 1.17, "PBEsol on the mesh": 1.16}, "principal_values_in_HSE06_MHz": [20.6, 16.8, 16.6], "axis_of_b_in_HSE06": "0.31 0.94 -0.16", "quadrupole_coupling_eQVzz/h_MHz": {"HSE06": 0.46, "DD-PBE0": 0.46, "r²SCAN": 0.46, "PBEsol": 0.47, "PBEsol on the mesh": 0.47}, "η_in_HSE06": 0.71}, {"nucleus": "²⁷Al", "count": 2, "place_Å": "1.53 4.44 1.46", "from_the_nearest_atom_with_the_most_spin_Å": 3.27, "neighbours": "4 N at 1.89 to 1.90 Å", "spin_on_each_atom": {"HSE06": 0.006, "DD-PBE0": 0.006, "r²SCAN": 0.007, "PBEsol": 0.007, "PBEsol on the mesh": 0.007}, "spin_in_its_sphere_in_HSE06": {"s": 0.002, "p": 0.003}, "isotropic_a_MHz": {"HSE06": 17.5, "DD-PBE0": 17.5, "r²SCAN": 18.8, "PBEsol": 19.0, "PBEsol on the mesh": 20.6}, "axial_b_MHz": {"HSE06": 1.17, "DD-PBE0": 1.17, "r²SCAN": 1.24, "PBEsol": 1.18, "PBEsol on the mesh": 1.13}, "principal_values_in_HSE06_MHz": [19.8, 16.3, 16.2], "axis_of_b_in_HSE06": "-0.11 0.85 0.51", "quadrupole_coupling_eQVzz/h_MHz": {"HSE06": -1.91, "DD-PBE0": -1.91, "r²SCAN": -1.86, "PBEsol": -1.76, "PBEsol on the mesh": -1.81}, "η_in_HSE06": 0.96}, {"nucleus": "²⁷Al", "count": 2, "caution": "Some of these results are doubtful; see the notes after them.", "place_Å": "4.66 -0.91 1.47", "from_the_nearest_atom_with_the_most_spin_Å": 5.27, "neighbours": "4 N at 1.86 to 1.90 Å", "spin_on_each_atom": {"HSE06": 0.007, "DD-PBE0": 0.007, "r²SCAN": 0.007, "PBEsol": 0.007, "PBEsol on the mesh": 0.011}, "spin_in_its_sphere_in_HSE06": {"s": 0.002, "p": 0.003, "d": 0.002}, "isotropic_a_MHz": {"HSE06": 14.8, "DD-PBE0": 14.9, "r²SCAN": 17.2, "PBEsol": 15.9, "PBEsol on the mesh": 32.0}, "axial_b_MHz": {"HSE06": 1.55, "DD-PBE0": 1.56, "r²SCAN": 1.62, "PBEsol": 1.55, "PBEsol on the mesh": 1.59}, "principal_values_in_HSE06_MHz": [17.9, 13.3, 13.2], "axis_of_b_in_HSE06": "0.78 -0.49 0.39", "quadrupole_coupling_eQVzz/h_MHz": {"HSE06": 2.27, "DD-PBE0": 2.28, "r²SCAN": 2.24, "PBEsol": 2.19, "PBEsol on the mesh": 2.2}, "η_in_HSE06": 0.97, "notes_on_the_results": {"caution": ["Between the one k-point and the mesh, PBEsol differs by over a third in this shell's largest hyperfine coupling, so every method is rough there."]}}, {"nucleus": "¹⁴N", "count": 2, "place_Å": "-1.58 -0.91 -1.70", "from_the_nearest_atom_with_the_most_spin_Å": 4.37, "neighbours": "3 Al at 1.87 to 1.90 Å and 1 Ge at 2.01 Å", "spin_on_each_atom": {"HSE06": 0.025, "DD-PBE0": 0.025, "r²SCAN": 0.028, "PBEsol": 0.025, "PBEsol on the mesh": 0.025}, "spin_in_its_sphere_in_HSE06": {"s": 0.004, "p": 0.015}, "isotropic_a_MHz": {"HSE06": 10.8, "DD-PBE0": 10.8, "r²SCAN": 12.5, "PBEsol": 10.7, "PBEsol on the mesh": 10.7}, "core's_part_of_a_in_HSE06_MHz": -0.91, "axial_b_MHz": {"HSE06": 1.14, "DD-PBE0": 1.14, "r²SCAN": 1.3, "PBEsol": 1.09, "PBEsol on the mesh": 1.09}, "principal_values_in_HSE06_MHz": [13.1, 9.72, 9.68], "axis_of_b_in_HSE06": "0.46 0.50 0.73", "quadrupole_coupling_eQVzz/h_MHz": {"HSE06": 1.31, "DD-PBE0": 1.3, "r²SCAN": 1.34, "PBEsol": 1.25, "PBEsol on the mesh": 1.27}, "η_in_HSE06": 0.17}], "agreement_between_methods": {"about": "Each is against HSE06. The overlap is 1 − Σ|s − s′|/Σ(|s| + |s′|) over all atoms, and is 1 where their spins are the same. The counts and the mean are over the shells above that have a principal value of 5 MHz or more in HSE06, and the mean is of the changes' sizes, in the principal value whose axis lies nearest to that of HSE06's largest. DD-PBE0 has nearly HSE06's share of exact exchange in this host, so their agreement is little test.", "DD-PBE0": {"overlap_of_the_atoms'_spins": 1.0, "shells_with_the_same_sign_of_a": "8 of 8", "same_strongest_shell": true, "mean_change_in_the_largest_principal_value_percent": 1}, "r²SCAN": {"overlap_of_the_atoms'_spins": 0.96, "shells_with_the_same_sign_of_a": "8 of 8", "same_strongest_shell": true, "mean_change_in_the_largest_principal_value_percent": 17}, "PBEsol": {"overlap_of_the_atoms'_spins": 0.96, "shells_with_the_same_sign_of_a": "8 of 8", "same_strongest_shell": true, "mean_change_in_the_largest_principal_value_percent": 9}}, "host_crystal": {"space_group": "P6_3mc", "primitive_cell_Å": ["3.1071 0.0000 0.0000", "-1.5536 2.6908 0.0000", "0.0000 0.0000 4.9789"], "supercell_matrix": [[-4, 0, 0], [1, -2, 2], [2, 5, 0]], "nearest_image_Å": 12.4}, "run_times": ["a rough start in PBEsol or PBEsol+U, an HSE06 relaxation, and the couplings in HSE06 and then in the three other methods, and in PBEsol on a mesh, in VASP (159 atoms): 3,092 s on 16 vCPUs (Intel Xeon)."]}